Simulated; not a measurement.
{"formula": "Tl3PaPu2S6", "space_group": "C2/m", "property": "electric field gradients and quadrupole couplings", "method": {"name": "r²SCAN+rVV10", "program": "dft", "known_error": "In our tests on 74 crystals, none a known magnet or with a U, 83 quadrupole couplings lay typically 10% from the measured ones, but small ones can be far off, and in four salts with nearly degenerate d orbitals Fe's Mössbauer splittings were mostly 1.6 to 3 times too large."}, "notes": ["The gradients are for atoms at rest. Vzz is the tensor's principal value of largest size. A coupling is the size of eQVzz/h, for the isotope's tabulated quadrupole moment Q (Stone, IAEA, INDC(NDS)-0833, 2021). A site's number counts its element's sites in the structure's order.", "Spin–orbit coupling is left out, which can move the gradients at and beside Tl, Pa and Pu. In our tests it moved some heavy elements' by next to nothing, and Bi's in Bi₂Se₃ by over half.", "We haven't compared a gradient at Tl1 and Tl2 with measurement, so the known error doesn't cover it.", "The gradients are those of the magnetic state, whose order, uneven filling of the orbitals or slight distortion can give a site a gradient or an asymmetry that the structure's symmetry forbids. Where it makes a site's atoms differ, the largest is given. An NQR line leaves out the hyperfine field of that order, which would split it.", "The remaining notes are on the crystal's structure and ground state.", "Few compounds of Pa have been made, so a missing competing phase is likelier than usual.", "A partly filled 5f shell has several states in r²SCAN, and a calculation can end in one that is up to 0.1 eV per atom above the lowest, with another gap and another ranking of the magnetic orders.", "The ground state's moments on protactinium and plutonium are the spins alone, without the orbital moments that spin–orbit coupling brings. The real moments on protactinium and plutonium, and their order, may be quite different, or they may vanish.", "r²SCAN puts the filled 5f levels of protactinium and plutonium too high and the empty ones too low, which can close a gap.", "r²SCAN+rVV10 can give a metal moments that are too large, or that the real one lacks, and can choose the wrong order."], "caution": "Some of these results are doubtful; see the notes after them.", "structure": {"cell": {"a": 7.111, "b": 12.28, "c": 7.767, "beta": 107.65}, "sites": [["Tl", "2a", 0, 0, 0], ["Tl", "4g", 0, 0.3313, 0], ["Pa", "2d", 0, 0.5, 0.5], ["Pu", "4h", 0, 0.1654, 0.5], ["S", "4i", 0.2461, 0, 0.7052], ["S", "8j", 0.2285, 0.338, 0.7005]], "relaxed_in": "r²SCAN+rVV10", "starting_structure": "a calculated one from the Alexandria database"}, "values": {"sites": {"Tl1": {"Vzz_1e21_V_per_m2": -5.85, "asymmetry": 0.35}, "Tl2": {"Vzz_1e21_V_per_m2": -4.97, "asymmetry": 0.02}, "Pa": {"Vzz_1e21_V_per_m2": null}, "Pu": {"Vzz_1e21_V_per_m2": null}, "S1": {"Vzz_1e21_V_per_m2": 1.55, "asymmetry": 0.74, "Vzz_axis": "at 66° to its shortest bond (to Pa)", "isotope": "33S", "quadrupole_coupling_size_MHz": 2.6, "highest_NQR_line_MHz": 1.41}, "S2": {"Vzz_1e21_V_per_m2": 1.56, "asymmetry": 0.87, "Vzz_axis": "at 69° to its shortest bond (to Pa)", "isotope": "33S", "quadrupole_coupling_size_MHz": 2.61, "highest_NQR_line_MHz": 1.46}}}, "ground_state": {"method": "r²SCAN+rVV10", "program": "dft", "energy_above_hull_meV_per_atom": 54, "magnetic_order": "antiferromagnetic", "kind_of_order_is_decided_in_this_method": false}, "notes_on_the_results": {"notes": ["In 10²¹ V/m², Vzz comes out as +8.3 (asymmetry 0.10) at Pa and +19.1 (asymmetry 0.33) at Pu. That isn't given as a value, since the f shell may be partly filled, and this calculation can't be relied on for which of its orbitals are filled.", "By Löwdin's projections, S1's p orbital along the axis of Vzz holds 1.50 electrons, and the two across it 1.53 each on average; S2's p orbital along the axis of Vzz holds 1.50 electrons, and the two across it 1.53 each on average. These counts move charge from anions to cations, so they compare only between sites with like neighbours, and to about 0.03 electron. In our tests an imbalance of under 0.2 electron followed the gradient poorly.", "At Tl1 and Tl2, a coarser mesh of k-points may change the gradient by up to a quarter, or by 0.04 × 10²¹ V/m² where it is small.", "Where the asymmetry is near 1, Vzz's sign and axis say little.", "The remaining notes are on the crystal's structure and ground state.", "The magnetic order is undecided, since the lowest states are too close to rank with confidence.", "Spin–orbit coupling takes the ground state's density of states at the Fermi level from 0.64 to 0.51 per eV per atom."]}, "run_times": {"this_property": ["r²SCAN+rVV10 single point with electric field gradients (24 atoms, 324 k-points, spin-polarised): 8.6 min on 16 vCPUs (Intel Xeon).", "r²SCAN+rVV10 single point with electric field gradients (24 atoms, 147 k-points, spin-polarised): 9.6 min on 32 vCPUs (AMD EPYC).", "r²SCAN+rVV10 single point (24 atoms, 147 k-points, spin-polarised): 21 min on 32 vCPUs (Intel Xeon).", "Together these used 18 vCPU-hours."]}}